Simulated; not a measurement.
{"material": "Ru(0001) on ZrSiO₄(100) (zircon structure)", "family": "metal films on oxides and halides", "design": {"metal": "Ru(0001)", "substrate": "ZrSiO4(100)"}, "interface": "Ru(0001) on ZrSiO₄(100) (zircon structure)", "metal_structure": "hcp", "model": "A clean film on a clean face, at 0 K. It is strained to a common cell with at least six of its atoms to a layer, and never to a smaller one or a multiple of that, even where the two lattices match, so it usually meets the face at many different sites. The work of adhesion is the work to part them, or twice the metal's surface energy if that is less. The contact angle follows from it by the Young–Dupré equation.", "method": "r²SCAN+rVV10 with PAW at 450 eV, in the DFT code. The learned potential PET-MAD searched for the face's reconstruction and the film's placing, and DFT relaxed the lowest that it found, with the ceramic's lower half held and the film's outer layers rigid. There is no dipole correction. Each material's crystal and surface energy, and an insulator's band edges, were calculated once beforehand, and aren't among this design's timed runs.", "check_against_measurements": {"summary": "The work of adhesion was compared with published wetting, mostly read at second hand (Harding 1970, Ogino 1973, Li 1992, Gladkikh 2015, and others). Nearly all is of liquid drops, whose works were divided by 0.78, the median ratio of the liquids' measured tensions to the calculated surface energies. On 46 pairs, changes were 0.73 J/m² off, against 0.84 for predicting none, but changes of substrate alone were no better than predicting none, and Fe, Co and Ni on silica came out about 1 J/m² too low. So the least change is supported only for a change of metal. A single contact angle, fitted to all pairs, does better, at 0.60. Pairs that reacted in the laboratory were left out, though some are allowed here, such as Ti on MgO. The angle was not scored, and the height and the barrier are unchecked. Three pairs that were found later, on Y₂O₃ and BaTiO₃, were missed by 0.4 to 0.6 J/m², and leave those figures nearly as they are. Only 16 of the listed crystals were compared, so the rest are unchecked, as are films of Sb, Bi and compounds.", "properties": {"work of adhesion": {"bar": "missed, with an error in a change of 0.73 J/m² where at most 0.45 was allowed, and 73% of signs right where 80% were needed", "least_change_taken_as_resolved": "0.8 J/m²"}}, "failed": {"a work of adhesion's change between two substrates": "an error in a change of 0.68 J/m², against a bar of 0.45 and 0.60 for predicting no change"}}, "known_limit": "The work to part is the strained film's, while the metal's surface energy is the unstrained one. The contact angle, the cap on the work of adhesion and any interface energy therefore mix the two, and may be biased where the strain changes the film's area by over 5%, as it does in this cell. The size of that bias wasn't calculated.", "warnings": ["To fit the cell, the film is strained by over 7% in one direction, far more than a thick film would hold. The work to part is that strained film's, while the metal's surface energy, which sets the contact angle and caps the work of adhesion, is the unstrained one."], "work_of_adhesion_J_per_m2": 1.1, "work_to_part_J_per_m2": 1.1, "work_to_part_before_sides_relax_J_per_m2": 1.46, "work_to_part_by_PET_MAD_J_per_m2": 0.5, "given_back_as_sides_relax_J_per_m2": {"film": 0.03, "ceramic": 0.32}, "contact_angle_degrees": 131, "metal_surface_energy_J_per_m2": 3.24, "ceramic_surface_energy_mean_of_both_faces_J_per_m2": 1.28, "first_layer_above_highest_ceramic_atom_angstrom": 2.03, "first_layer_to_nearest_ceramic_atom": {"Ru–O": {"least_angstrom": 2.09, "mean_angstrom": 2.79, "film_atoms": 14, "film_atoms_near_the_least": 4, "near_means_within_angstrom": 0.35}, "Ru–Zr": {"least_angstrom": 3.26, "mean_angstrom": 3.68, "film_atoms": 14, "film_atoms_near_the_least": 4, "near_means_within_angstrom": 0.35}, "Ru–Si": {"least_angstrom": 3.26, "mean_angstrom": 3.71, "film_atoms": 14, "film_atoms_near_the_least": 5, "near_means_within_angstrom": 0.35}}, "in_the_top_angstrom_of_a_cell_of_the_bare_face": "2 O", "area_angstrom2": 79.1, "film_principal_strains": [-0.0314, -0.0736], "angle_as_laid_between_film_shortest_in_plane_bond_and_face_shortest_repeat_degrees": 10.4, "k_mesh": [4, 2, 1], "electron_barrier_with_HSE06_edges_eV": 2.31, "ceramic_HSE06_gap_on_its_mesh_eV": 6.51, "barrier_range_over_the_middle_atoms_eV": 0.31, "barrier_definition": "The bulk's HSE06 conduction edge, lined up on the electrostatic potential at the slab's middle atoms, less the slab's r²SCAN+rVV10 Fermi level. The range is the span of those atoms' line-ups. That span is between single sites of a thin, relaxed slab, and isn't the mean's error. In 173 test designs the innermost atoms alone moved the mean by at most about 0.25 eV.", "bulk_HSE06_and_r2SCAN_edges_seconds_on_16_CPUs": 24, "structure_relaxed_by_PET_MAD": {"cell_angstrom": [[0.0, 6.607, 0.0], [-11.965, 0.0, 0.0], [0.0, 0.0, 28.544]], "elements": ["O", "O", "O", "O", "Zr", "Zr", "Si", "Si", "O", "O", "O", "O", "Zr", "Zr", "Si", "Si", "O", "O", "O", "O", "O", "O", "O", "O", "O", "O", "O", "O", "Zr", "Zr", "Si", "Si", "O", "O", "O", "O", "Zr", "Zr", "Si", "Si", "O", "O", "O", "O", "O", "O", "O", "O", "O", "O", "O", "O", "Zr", "Zr", "Si", "Si", "O", "O", "O", "O", "Zr", "Zr", "Si", "Si", "O", "O", "O", "O", "O", "O", "O", "O", "Ru", "Ru", "Ru", "Ru", "Ru", "Ru", "Ru", "Ru", "Ru", "Ru", "Ru", "Ru", "Ru", "Ru", "Ru", "Ru", "Ru", "Ru", "Ru", "Ru", "Ru", "Ru", "Ru", "Ru", "Ru", "Ru", "Ru", "Ru", "Ru", "Ru", "Ru", "Ru", "Ru", "Ru", "Ru", "Ru", "Ru", "Ru", "Ru", "Ru", "Ru", "Ru", "Ru", "Ru", "Ru", "Ru", "Ru", "Ru", "Ru", "Ru", "Ru", "Ru", "Ru", "Ru", "Ru", "Ru"], "positions_angstrom": [[-3.484, 1.65, 5.501], [-9.466, 1.65, 5.501], [-2.5, 4.954, 5.5], [-8.482, 4.954, 5.5], [-0.82, 4.954, 6.722], [-6.802, 4.954, 6.722], [-2.278, 1.65, 6.563], [-8.261, 1.65, 6.563], [-1.14, 2.841, 6.546], [-7.123, 2.841, 6.546], [-1.139, 0.46, 6.547], [-7.122, 0.46, 6.547], [-5.164, 1.65, 6.723], [-11.146, 1.65, 6.723], [-3.704, 4.953, 6.563], [-9.686, 4.953, 6.563], [-4.842, 6.144, 6.547], [-10.824, 6.144, 6.547], [-4.843, 3.763, 6.546], [-10.825, 3.763, 6.546], [-3.259, 1.651, 7.91], [-9.242, 1.651, 7.91], [-2.722, 4.954, 7.909], [-8.704, 4.954, 7.909], [-0.337, 4.955, 8.768], [-6.319, 4.955, 8.768], [-5.646, 1.653, 8.768], [-11.629, 1.653, 8.768], [-3.739, 1.652, 9.986], [-9.722, 1.652, 9.986], [-5.235, 4.956, 9.986], [-11.217, 4.956, 9.986], [-4.164, 6.174, 9.986], [-10.146, 6.174, 9.986], [-4.164, 3.737, 9.986], [-10.146, 3.737, 9.986], [-2.244, 4.956, 9.986], [-8.226, 4.956, 9.986], [-0.748, 1.652, 9.986], [-6.73, 1.652, 9.986], [-1.819, 2.87, 9.986], [-7.801, 2.87, 9.986], [-1.819, 0.434, 9.986], [-7.801, 0.434, 9.986], [-0.319, 4.966, 11.228], [-6.293, 4.948, 11.237], [-5.665, 1.643, 11.229], [-11.655, 1.661, 11.238], [-3.308, 1.653, 12.083], [-9.305, 1.641, 12.091], [-2.677, 4.957, 12.081], [-8.647, 4.967, 12.089], [-0.756, 4.964, 13.292], [-6.743, 4.949, 13.308], [-2.25, 1.637, 13.314], [-8.218, 1.666, 13.294], [-1.194, 2.872, 13.356], [-7.115, 2.86, 13.254], [-1.126, 0.46, 13.311], [-7.157, 0.434, 13.319], [-5.227, 1.645, 13.293], [-11.209, 1.655, 13.308], [-3.735, 4.972, 13.313], [-9.735, 4.936, 13.292], [-4.857, 6.149, 13.313], [-10.792, 6.171, 13.317], [-4.791, 3.738, 13.352], [-10.839, 3.745, 13.254], [-3.386, 1.535, 14.456], [-9.288, 1.742, 14.5], [-2.593, 5.077, 14.451], [-8.665, 4.853, 14.494], [-1.66, 3.045, 16.609], [-0.793, 0.694, 16.54], [0.03, 4.937, 16.52], [-4.271, 3.531, 16.61], [-3.4, 1.181, 16.524], [-2.538, 5.389, 16.519], [-6.785, 3.984, 16.57], [-5.969, 1.639, 16.532], [-5.144, 5.883, 16.543], [-9.348, 4.482, 16.528], [-8.548, 2.083, 16.528], [-7.635, -0.261, 16.608], [-11.116, 2.599, 16.572], [-10.251, 0.221, 16.606], [-2.839, 3.978, 18.704], [-1.994, 1.6, 18.689], [-1.136, 5.855, 18.686], [-5.41, 4.44, 18.701], [-4.551, 2.073, 18.694], [-3.687, -0.276, 18.664], [-7.974, 4.908, 18.711], [-7.124, 2.546, 18.715], [-6.259, 0.194, 18.708], [-10.53, 5.381, 18.691], [-9.67, 3.032, 18.689], [-8.822, 0.674, 18.718], [-0.276, 3.498, 18.717], [-11.395, 1.136, 18.706], [-1.691, 3.043, 20.916], [-0.836, 0.683, 20.916], [0.018, 4.93, 20.916], [-4.255, 3.515, 20.916], [-3.4, 1.155, 20.916], [-2.546, 5.402, 20.916], [-6.819, 3.987, 20.916], [-5.964, 1.627, 20.916], [-5.11, 5.874, 20.916], [-9.383, 4.459, 20.916], [-8.528, 2.099, 20.916], [-7.673, -0.261, 20.916], [-11.092, 2.571, 20.916], [-10.237, 0.211, 20.916], [-2.83, 3.987, 23.044], [-1.976, 1.627, 23.044], [-1.121, 5.874, 23.044], [-5.394, 4.458, 23.044], [-4.54, 2.099, 23.044], [-3.685, -0.261, 23.044], [-7.958, 4.93, 23.044], [-7.104, 2.571, 23.044], [-6.249, 0.211, 23.044], [-10.522, 5.402, 23.044], [-9.668, 3.043, 23.044], [-8.813, 0.683, 23.044], [-0.267, 3.515, 23.044], [-11.377, 1.155, 23.044]]}, "structure_relaxed_by_DFT": {"cell_angstrom": [[0.0, 6.607, 0.0], [-11.965, 0.0, 0.0], [0.0, 0.0, 28.544]], "elements": ["O", "O", "O", "O", "Zr", "Zr", "Si", "Si", "O", "O", "O", "O", "Zr", "Zr", "Si", "Si", "O", "O", "O", "O", "O", "O", "O", "O", "O", "O", "O", "O", "Zr", "Zr", "Si", "Si", "O", "O", "O", "O", "Zr", "Zr", "Si", "Si", "O", "O", "O", "O", "O", "O", "O", "O", "O", "O", "O", "O", "Zr", "Zr", "Si", "Si", "O", "O", "O", "O", "Zr", "Zr", "Si", "Si", "O", "O", "O", "O", "O", "O", "O", "O", "Ru", "Ru", "Ru", "Ru", "Ru", "Ru", "Ru", "Ru", "Ru", "Ru", "Ru", "Ru", "Ru", "Ru", "Ru", "Ru", "Ru", "Ru", "Ru", "Ru", "Ru", "Ru", "Ru", "Ru", "Ru", "Ru", "Ru", "Ru", "Ru", "Ru", "Ru", "Ru", "Ru", "Ru", "Ru", "Ru", "Ru", "Ru", "Ru", "Ru", "Ru", "Ru", "Ru", "Ru", "Ru", "Ru", "Ru", "Ru", "Ru", "Ru", "Ru", "Ru", "Ru", "Ru", "Ru", "Ru"], "positions_angstrom": [[-3.484, 1.65, 5.501], [-9.466, 1.65, 5.501], [-2.5, 4.954, 5.5], [-8.482, 4.954, 5.5], [-0.82, 4.954, 6.722], [-6.802, 4.954, 6.722], [-2.278, 1.65, 6.563], [-8.261, 1.65, 6.563], [-1.14, 2.841, 6.546], [-7.123, 2.841, 6.546], [-1.139, 0.46, 6.547], [-7.122, 0.46, 6.547], [-5.164, 1.65, 6.723], [-11.146, 1.65, 6.723], [-3.704, 4.953, 6.563], [-9.686, 4.953, 6.563], [-4.842, 6.144, 6.547], [-10.824, 6.144, 6.547], [-4.843, 3.763, 6.546], [-10.825, 3.763, 6.546], [-3.259, 1.651, 7.91], [-9.242, 1.651, 7.91], [-2.722, 4.954, 7.909], [-8.704, 4.954, 7.909], [-0.337, 4.955, 8.768], [-6.319, 4.955, 8.768], [-5.646, 1.653, 8.768], [-11.629, 1.653, 8.768], [-3.739, 1.652, 9.986], [-9.722, 1.652, 9.986], [-5.235, 4.956, 9.986], [-11.217, 4.956, 9.986], [-4.164, 6.174, 9.986], [-10.146, 6.174, 9.986], [-4.164, 3.737, 9.986], [-10.146, 3.737, 9.986], [-2.244, 4.956, 9.986], [-8.226, 4.956, 9.986], [-0.748, 1.652, 9.986], [-6.73, 1.652, 9.986], [-1.819, 2.87, 9.986], [-7.801, 2.87, 9.986], [-1.819, 0.434, 9.986], [-7.801, 0.434, 9.986], [-0.324, 4.964, 11.208], [-6.304, 4.947, 11.212], [-5.658, 1.644, 11.209], [-11.642, 1.661, 11.21], [-3.304, 1.65, 12.052], [-9.3, 1.647, 12.066], [-2.68, 4.958, 12.049], [-8.647, 4.96, 12.065], [-0.756, 4.969, 13.303], [-6.746, 4.944, 13.294], [-2.241, 1.643, 13.278], [-8.216, 1.656, 13.276], [-1.186, 2.878, 13.318], [-7.129, 2.862, 13.243], [-1.128, 0.459, 13.278], [-7.162, 0.423, 13.291], [-5.226, 1.641, 13.307], [-11.203, 1.662, 13.29], [-3.74, 4.967, 13.277], [-9.733, 4.95, 13.274], [-4.854, 6.151, 13.286], [-10.787, 6.184, 13.288], [-4.794, 3.731, 13.317], [-10.819, 3.744, 13.239], [-3.373, 1.565, 14.434], [-9.301, 1.703, 14.482], [-2.602, 5.053, 14.426], [-8.652, 4.904, 14.48], [-1.663, 3.037, 16.56], [-0.795, 0.685, 16.5], [0.018, 4.937, 16.477], [-4.272, 3.521, 16.558], [-3.403, 1.171, 16.49], [-2.541, 5.385, 16.487], [-6.789, 3.98, 16.526], [-5.97, 1.639, 16.48], [-5.135, 5.882, 16.509], [-9.355, 4.471, 16.492], [-8.548, 2.078, 16.496], [-7.637, -0.268, 16.552], [-11.11, 2.598, 16.534], [-10.252, 0.216, 16.557], [-2.834, 3.968, 18.656], [-1.988, 1.599, 18.639], [-1.124, 5.853, 18.652], [-5.413, 4.439, 18.61], [-4.565, 2.077, 18.636], [-3.695, -0.279, 18.635], [-7.965, 4.905, 18.658], [-7.115, 2.545, 18.666], [-6.259, 0.194, 18.636], [-10.543, 5.382, 18.633], [-9.678, 3.03, 18.659], [-8.817, 0.665, 18.663], [-0.276, 3.498, 18.647], [-11.394, 1.138, 18.619], [-1.69, 3.043, 20.84], [-0.835, 0.683, 20.84], [0.02, 4.931, 20.84], [-4.254, 3.515, 20.84], [-3.399, 1.155, 20.84], [-2.544, 5.403, 20.84], [-6.818, 3.987, 20.84], [-5.963, 1.627, 20.84], [-5.108, 5.874, 20.84], [-9.381, 4.459, 20.84], [-8.527, 2.099, 20.84], [-7.672, -0.261, 20.84], [-11.091, 2.571, 20.84], [-10.236, 0.211, 20.84], [-2.829, 3.987, 22.968], [-1.975, 1.627, 22.968], [-1.12, 5.874, 22.968], [-5.393, 4.459, 22.968], [-4.538, 2.099, 22.968], [-3.684, -0.261, 22.968], [-7.957, 4.931, 22.968], [-7.102, 2.571, 22.968], [-6.248, 0.211, 22.968], [-10.521, 5.402, 22.968], [-9.666, 3.043, 22.968], [-8.812, 0.683, 22.968], [-0.265, 3.515, 22.968], [-11.376, 1.155, 22.968]]}, "run_times": ["search of a film's placings with PET-MAD (128 atoms): 90 s on 16 vCPUs (AMD EPYC).", "r²SCAN+rVV10 relaxation of a slab, 5 runs (56 to 128 atoms): 36 to 590 s each on 16 vCPUs (AMD EPYC, Intel Xeon).", "r²SCAN+rVV10 levels of a slab (128 atoms): 112 s on 16 vCPUs (AMD EPYC)."]}